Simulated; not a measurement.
{"material": "amorphous Si₇₂Ba₁₉Mg₉ oxynitride with 59% N", "family": "silicate glasses and oxynitrides", "design": {"base": "Si", "second": "Ba", "second_percent": 19, "third": "Mg", "third_percent": 9, "fourth": null, "fourth_percent": 0, "nitrogen": 59}, "nominal_atomic_percent": {"Ba": 8.16, "Mg": 3.87, "N": 33.66, "O": 23.39, "Si": 30.93}, "method": "One cell of this glass, which learned potentials quenched from the melt and DFT then relaxed. One cell's values scatter about the glass's. Springs kept the hot anions from pairing. So fast a quench leaves more disorder than a real glass has, and the composition may really crystallise or unmix. VASP then calculated the cells in r²SCAN+rVV10 at one k-point, without spin. A cell counts as relaxed if no force is over 0.15 eV/Å. A learned potential proposes how the ions follow a strain or a field, and directions in which it slides are pinned. That can leave one cell's modulus a fifth too high. The moduli are Voigt's averages, an upper bound. Neighbours are counted within 1.32 times the cation's usual distance to its three nearest anions, and their means are over the cations. The mean bond length averages each kind of bond's median. The formation energy is from the elements' crystals and molecules, whose runs had their own cutoff and k-meshes, with no correction. The electrons' responses are plain r²SCAN's. The spectrum is of independent electrons on a finer mesh, with the empty bands raised by HSE06's shift. Tauc's line is fitted where α is 30,000 to 200,000 per cm, and no gap is given where it ends well below the cells' lowest transitions. The index is at 633 nm, from ε∞ in a finite field, with that spectrum's dispersion.", "check_against_measurements": {"summary": "Against measurements on dense films and bulk glasses of oxides and oxynitrides, this method's mean error, and its root-mean-square error in a change, were: density 1% low and 5% (45 cases); Young's modulus 18% low and 21% (29 cases); index 1% high and 3% (34 cases); dielectric constant κ 3% low and 37% (76 cases); Tauc gap 13% low and 23% (31 cases, and 1 with no value). Over amorphous materials of all sorts, they were 1% high and 2% for 50 bond lengths, and 1% high and 13% for 53 coordination numbers. No formation energy or thermal conductivity was compared.", "properties": {"density": {"bar": "met", "least_change_taken_as_resolved": "12%"}, "Young's modulus": {"bar": "missed, with an error in a change of 21% (23% among films), against a bar of 11% and 64% for predicting no change", "least_change_taken_as_resolved": "26%"}, "refractive index": {"bar": "missed, with an error in a change of 4.1% among films, against a bar of 3.5% and 19% for predicting no change", "least_change_taken_as_resolved": "7%"}, "dielectric constant κ": {"bar": "missed, with an error in a change of 37% (45% among films), against a bar of 15% and 90% for predicting no change", "least_change_taken_as_resolved": "45%"}, "Tauc gap": {"bar": "missed, with an error in a change of 23%, against a bar of 9% and 39% for predicting no change", "least_change_taken_as_resolved": "26%"}, "mean bond length": {"bar": "missed, with an error in a change of 2.7% among films, against a bar of 2% and 22% for predicting no change", "least_change_taken_as_resolved": "4%"}, "mean coordination number": {"bar": "missed, with an error in a change of 13% (15% among films), against a bar of 10% and 69% for predicting no change", "least_change_taken_as_resolved": "17%"}}}, "atoms_in_the_cell": {"Ba": 8, "Mg": 4, "N": 34, "O": 23, "Si": 31}, "density_g_per_cm3": 3.511, "youngs_modulus_gpa": 110.692, "mean_coordination": 4.767, "mean_bond_length_angstrom": 2.113, "formation_energy_ev_per_atom": -1.869, "bulk_modulus_gpa": 85.189, "shear_modulus_gpa": 43.123, "failures": [], "structure_from_the_learned_potential": {"cubic_cell_side_angstrom": 11.135, "positions_angstrom": {"Ba": [[2.558, 10.926, 7.741], [7.462, 0.905, 2.371], [1.733, 2.718, 10.302], [9.332, 4.986, 4.92], [7.461, 1.791, 6.253], [9.9, 8.569, 2.822], [8.867, 4.424, 8.989], [5.022, 5.832, 8.352]], "Mg": [[5.098, 9.086, 2.918], [0.269, 7.346, 0.049], [8.403, 5.703, 1.116], [4.575, 8.1, 5.737]], "N": [[7.042, 5.648, 2.571], [6.439, 10.292, 8.778], [1.225, 2.354, 7.608], [2.279, 9.97, 10.523], [10.85, 9.332, 0.241], [8.056, 10.054, 11.071], [1.349, 4.826, 3.66], [10.37, 0.211, 6.901], [8.761, 7.551, 0.125], [3.59, 8.428, 0.881], [5.14, 10.465, 6.288], [8.058, 9.767, 6.357], [3.272, 6.324, 5.36], [8.934, 6.958, 7.223], [6.788, 1.445, 10.603], [8.102, 7.338, 4.613], [2.032, 6.986, 10.222], [2.933, 8.93, 3.38], [4.066, 8.562, 9.019], [10.812, 6.338, 9.235], [4.965, 4.428, 4.045], [10.052, 5.447, 2.357], [0.911, 11.098, 3.394], [4.887, 10.545, 10.93], [1.077, 7.216, 1.919], [0.822, 4.186, 1.252], [4.395, 2.446, 10.783], [10.724, 2.53, 2.768], [6.273, 7.998, 6.941], [9.339, 0.314, 4.284], [2.256, 4.786, 8.534], [5.368, 7.373, 4.046], [7.017, 8.5, 2.202], [0.259, 0.215, 9.421]], "O": [[0.408, 8.142, 7.45], [5.948, 3.891, 6.62], [3.225, 0.057, 1.773], [9.689, 9.137, 8.93], [6.153, 3.277, 1.585], [1.718, 9.444, 5.677], [9.676, 2.905, 6.998], [3.347, 3.536, 6.287], [0.252, 1.963, 5.166], [6.5, 4.374, 10.203], [1.02, 4.789, 6.227], [5.508, 10.918, 3.587], [6.173, 8.149, 10.603], [3.466, 6.287, 2.566], [10.365, 9.15, 5.29], [0.937, 0.688, 0.78], [0.618, 7.009, 5.01], [9.143, 3.776, 0.475], [7.42, 3.159, 3.853], [2.302, 2.228, 2.596], [8.717, 0.543, 8.927], [3.129, 0.191, 4.798], [5.052, 1.89, 5.156]], "Si": [[3.447, 10.097, 0.618], [0.514, 8.374, 5.861], [5.166, 1.015, 10.67], [0.702, 10.563, 10.808], [7.507, 0.025, 9.869], [4.81, 3.504, 5.529], [0.624, 5.664, 2.284], [9.392, 9.024, 10.655], [2.695, 7.704, 2.218], [1.968, 3.798, 7.155], [5.397, 9.283, 9.71], [6.413, 4.168, 3.047], [10.24, 3.856, 1.636], [10.158, 7.509, 8.159], [7.336, 8.481, 0.576], [6.921, 7.158, 3.393], [7.861, 7.867, 6.204], [9.453, 10.479, 5.682], [2.983, 8.306, 10.289], [1.728, 5.736, 5.088], [4.294, 6.059, 3.984], [10.113, 10.903, 8.526], [10.76, 1.154, 3.896], [5.985, 3.172, 11.092], [10.967, 1.932, 6.754], [6.447, 9.708, 7.072], [4.766, 0.269, 4.937], [1.8, 0.737, 2.158], [1.347, 6.027, 9.097], [2.174, 10.134, 4.212], [1.188, 3.378, 2.77]]}}, "structure_relaxed_by_dft": {"cubic_cell_side_angstrom": 11.124, "positions_angstrom": {"Ba": [[2.566, 10.895, 7.728], [7.46, 0.909, 2.356], [1.723, 2.691, 10.278], [9.317, 4.961, 4.9], [7.449, 1.779, 6.287], [9.878, 8.55, 2.823], [8.862, 4.422, 8.958], [4.994, 5.807, 8.391]], "Mg": [[5.101, 9.078, 2.958], [0.288, 7.353, 0.049], [8.38, 5.685, 1.099], [4.58, 8.077, 5.78]], "N": [[7.032, 5.635, 2.577], [6.426, 10.312, 8.762], [1.227, 2.336, 7.597], [2.273, 9.954, 10.504], [10.834, 9.328, 0.244], [8.036, 10.045, 11.065], [1.351, 4.825, 3.654], [10.36, 0.217, 6.886], [8.737, 7.545, 0.121], [3.597, 8.418, 0.867], [5.119, 10.438, 6.287], [8.044, 9.755, 6.343], [3.254, 6.319, 5.37], [8.952, 6.955, 7.205], [6.781, 1.454, 10.602], [8.102, 7.328, 4.607], [2.053, 6.967, 10.201], [2.946, 8.932, 3.366], [4.059, 8.556, 8.983], [10.805, 6.34, 9.243], [4.96, 4.421, 4.06], [10.037, 5.458, 2.328], [0.912, 11.083, 3.388], [4.875, 10.543, 10.895], [1.089, 7.218, 1.915], [0.826, 4.189, 1.255], [4.396, 2.475, 10.704], [10.711, 2.527, 2.75], [6.289, 7.986, 6.958], [9.326, 0.313, 4.27], [2.25, 4.767, 8.53], [5.369, 7.36, 4.078], [6.991, 8.48, 2.201], [0.256, 0.229, 9.415]], "O": [[0.423, 8.143, 7.458], [5.944, 3.878, 6.648], [3.232, 0.072, 1.751], [9.677, 9.137, 8.919], [6.135, 3.268, 1.581], [1.711, 9.43, 5.666], [9.665, 2.91, 6.975], [3.347, 3.537, 6.294], [0.253, 1.965, 5.148], [6.521, 4.391, 10.204], [1.001, 4.776, 6.227], [5.514, 10.918, 3.593], [6.158, 8.147, 10.573], [3.485, 6.286, 2.569], [10.343, 9.135, 5.294], [0.935, 0.689, 0.782], [0.598, 6.995, 5.007], [9.132, 3.757, 0.457], [7.406, 3.14, 3.852], [2.309, 2.226, 2.612], [8.711, 0.552, 8.923], [3.124, 0.191, 4.799], [5.052, 1.884, 5.178]], "Si": [[3.447, 10.088, 0.608], [0.506, 8.36, 5.861], [5.149, 1.025, 10.62], [0.702, 10.553, 10.796], [7.498, 0.035, 9.864], [4.811, 3.502, 5.539], [0.625, 5.669, 2.28], [9.373, 9.018, 10.65], [2.711, 7.699, 2.209], [1.96, 3.786, 7.149], [5.385, 9.286, 9.68], [6.396, 4.155, 3.047], [10.233, 3.856, 1.62], [10.157, 7.506, 8.166], [7.313, 8.468, 0.572], [6.908, 7.142, 3.398], [7.864, 7.855, 6.2], [9.436, 10.474, 5.671], [2.986, 8.294, 10.265], [1.714, 5.721, 5.087], [4.286, 6.054, 4.003], [10.107, 10.903, 8.51], [10.745, 1.155, 3.879], [5.991, 3.168, 11.072], [10.96, 1.93, 6.738], [6.443, 9.698, 7.066], [4.76, 0.269, 4.942], [1.804, 0.737, 2.159], [1.345, 6.01, 9.096], [2.172, 10.122, 4.206], [1.191, 3.376, 2.768]]}}, "run_times": ["melt and quench on the learned potential PET-MAD-S 1.6 (with VASP's single points, to correct its pressure), 6 runs (100 to 103 atoms): 3,896 to 6,998 s each on 4 vCPUs (AMD EPYC, Intel Xeon).", "r²SCAN+rVV10 relaxation in VASP, 6 runs (100 to 103 atoms): 322 to 910 s each on 16 vCPUs (AMD EPYC, Intel Xeon).", "r²SCAN response to a field in VASP, 4 runs (100 to 103 atoms): 1,116 to 1,883 s each on 16 vCPUs (AMD EPYC).", "r²SCAN+rVV10 force constants in VASP, 4 runs (100 to 103 atoms): 482 to 698 s each on 16 vCPUs (AMD EPYC, Intel Xeon).", "r²SCAN+rVV10 elastic constants in VASP, 6 runs (100 to 103 atoms): 784 to 1,155 s each on 16 vCPUs (AMD EPYC, Intel Xeon).", "HSE06 levels in VASP, 4 runs (100 to 103 atoms): 154 to 244 s each on 16 vCPUs (AMD EPYC).", "r²SCAN optical spectrum in VASP, 4 runs (100 to 103 atoms): 554 to 765 s each on 16 vCPUs (AMD EPYC, Intel Xeon).", "r²SCAN response to a field in VASP (again, by damped steps, as the Born charges had missed their sum rule) (102 atoms): 2,463 s on 16 vCPUs (AMD EPYC)."]}